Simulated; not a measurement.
{"formula": "GaBi", "space_group": "P2_1/m", "property": "orbital make-up of the electronic states", "method": {"name": "r²SCAN+rVV10, with Löwdin's projections of the states", "program": "our DFT code", "known_error": "In our tests on 61 crystals, our DFT code and VASP agreed within 0.05 eV on a centre and 1 point on a share nine times in ten, but another choice of orbitals often changes a share by 10 to 60% of itself, and typically moves a centre by 0.1 eV, or by 0.3 for an early metal's d and 0.7 for a metal's p."}, "notes": ["Our DFT code projects the states on free atoms' orbitals, made orthogonal by Löwdin's method, and our own script averages over energy, so counts and shares are approximate.", "A shell's centre is the mean energy of the middle 80% of its filled states, over all its element's atoms, and its marks are the means around their 10% and 90% points. Its count includes its share of the bonds, so a formally empty shell has one too.", "Energies are from the Fermi level, and states are counted down to −17 eV. A shell may have gaps between its marks, so its centre is a mean and needn't be a level. Weight in a distant band can pull a mark far out, and the centre too.", "Densities of states are of both spins, and are converged to about 5%, except beside narrow peaks and in dips. Those at the Fermi level are averaged over about 0.1 eV, so beside a steep edge they take in its tail.", "The rest of the states lies in shells that aren't named, such as most elements' outer s, or in no orbital, as between the atoms.", "These states are calculated without spin–orbit coupling, which would split Bi 6p."], "caution": "The crystal's structure or ground state is in some doubt; see the notes after the results.", "values": {"filled_shells": {"Ga 4s": {"electrons_per_atom": 1.3, "centre_eV": -5.49, "lower_mark_eV": -9.8, "upper_mark_eV": -1.2}, "Ga 4p": {"electrons_per_atom": 1.8, "centre_eV": null, "lower_mark_eV": null, "upper_mark_eV": -0.8}, "Bi 6s": {"electrons_per_atom": 1.8, "centre_eV": -10.78, "lower_mark_eV": -12.7, "upper_mark_eV": -5.4}, "Bi 6p": {"electrons_per_atom": 3.0, "centre_eV": -2.75, "lower_mark_eV": -7.0, "upper_mark_eV": -0.6}}, "states_at_the_fermi_level_per_eV_per_atom": 0.42, "mean_states_per_eV_per_atom_in_ranges_from_the_fermi_level": {"−1.5 to 0 eV": 0.49, "−0.3 to 0 eV": 0.41, "0 to 0.3 eV": 0.38, "0 to 1.5 eV": 0.45}, "shares_at_the_fermi_level_percent": {"Bi 6p": 56, "Ga 4p": 25, "Ga 4s": 12, "Bi 6s": 4, "the rest": 2}, "states_at_the_fermi_level_per_eV_per_atom_of_its_element": {"Ga 4s": 0.1, "Ga 4p": 0.21, "Bi 6s": 0.037, "Bi 6p": 0.46}}, "structure": {"cell": {"a": 3.208, "b": 3.334, "c": 9.864, "beta": 99.19}, "sites": [["Ga", "2e", 0.2121, 0.25, 0.4233], ["Bi", "2e", 0.9136, 0.25, 0.8332]], "relaxed_in": "r²SCAN+rVV10", "starting_structure": "a calculated one from the Alexandria database"}, "ground_state": {"method": "r²SCAN+rVV10", "program": "our DFT code", "energy_above_hull_meV_per_atom": 126, "magnetic_order": "none"}, "notes_on_the_results": {"notes": ["Part of Ga 4p lies far down, among the s bands, which pull its lower mark down to −10.4 eV, and can pull its centre too, which comes out at −4.19 eV, so neither is given as a value.", "Within 1.5 eV of the Fermi level the density of states, per eV and atom and averaged over about 0.1 eV, is highest (0.56) at −1.10 eV. Within 1.5 eV of the Fermi level it is lowest (0.38) at +0.25 eV.", "The remaining notes are on the crystal's structure and ground state.", "The crystal's structure is within 0.1 Å of space group Cmcm.", "Another structure of this formula, one from the Materials Project in space group F-43m, lies 121 meV per atom below the crystal."]}, "run_times": {"this_property": ["Our DFT code, r²SCAN+rVV10 single point with density of states (4 atoms, 484 k-points, 2,940-point k-mesh for the density of states): 16 s on 16 vCPUs (AMD EPYC)."]}}